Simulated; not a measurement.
{"formula": "CuAu5Zn4", "space_group": "P4/mmm", "property": "electric field gradients and quadrupole couplings", "method": {"name": "r²SCAN", "program": "dft", "known_error": "These runs use's own PAW data, which differ from the ground state's."}, "notes": ["The gradients are for atoms at rest. Vzz is the tensor's principal value of largest size. A coupling is the size of eQVzz/h, for the isotope's tabulated quadrupole moment Q (Stone, IAEA, INDC(NDS)-0833, 2021). A site's number counts its element's sites in the structure's order.", "Spin–orbit coupling is left out, which can move the gradients at and beside Au. In our tests it moved some heavy elements' by next to nothing, and Bi's in Bi₂Se₃ by over half."], "caution": "Some of these results are doubtful; see the notes after them.", "structure": {"cell": {"a": 3.166, "c": 15.335}, "sites": [["Cu", "1a", 0, 0, 0], ["Au", "1d", 0.5, 0.5, 0.5], ["Au", "2h", 0.5, 0.5, 0.0967], ["Au", "2h", 0.5, 0.5, 0.2972], ["Zn", "2g", 0, 0, 0.1942], ["Zn", "2g", 0, 0, 0.3986]], "relaxed_in": "r²SCAN", "starting_structure": "a calculated one from the Alexandria database"}, "values": {"sites": {"Cu": {"Vzz_1e21_V_per_m2": 0.7, "asymmetry": 0.0, "isotope": "63Cu", "quadrupole_coupling_size_MHz": 3.75, "highest_NQR_line_MHz": 1.87}, "Au1": {"Vzz_1e21_V_per_m2": -1.17, "asymmetry": 0.0, "Vzz_axis": "along c", "isotope": "197Au", "quadrupole_coupling_size_MHz": 15.4, "highest_NQR_line_MHz": 7.71}, "Au2": {"Vzz_1e21_V_per_m2": -2.65, "asymmetry": 0.0, "Vzz_axis": "along c (towards a neighbouring Au)", "isotope": "197Au", "quadrupole_coupling_size_MHz": 35.0, "highest_NQR_line_MHz": 17.5}, "Au3": {"Vzz_1e21_V_per_m2": -2.28, "asymmetry": 0.0, "Vzz_axis": "along c", "isotope": "197Au", "quadrupole_coupling_size_MHz": 30.1, "highest_NQR_line_MHz": 15.1}, "Zn1": {"Vzz_1e21_V_per_m2": -0.3, "asymmetry": 0.0, "isotope": "67Zn", "quadrupole_coupling_size_MHz": 0.899, "highest_NQR_line_MHz": 0.27}, "Zn2": {"Vzz_1e21_V_per_m2": -0.07, "asymmetry": 0.0, "isotope": "67Zn", "quadrupole_coupling_size_MHz": 0.194, "highest_NQR_line_MHz": 0.058}}}, "ground_state": {"method": "r²SCAN", "program": "dft", "energy_above_hull_meV_per_atom": 9, "magnetic_order": "none"}, "notes_on_the_results": {"notes": ["At Au1, a coarser mesh of k-points changes the gradient by 11%.", "At Au2, a coarser mesh of k-points changes the gradient by 20%.", "At Au3, a coarser mesh of k-points changes the gradient by 18%.", "By Löwdin's projections in the DFT code, Au1's d orbitals hold 9.79 electrons, and dxy + dx²−y² − (dxz + dyz)/2 − dz² is 0.00, with z along the axis of Vzz; Au2's d orbitals hold 9.78 electrons, and dxy + dx²−y² − (dxz + dyz)/2 − dz² is 0.00, with z along the axis of Vzz; Au3's d orbitals hold 9.79 electrons, and dxy + dx²−y² − (dxz + dyz)/2 − dz² is 0.00, with z along the axis of Vzz. These counts move charge from anions to cations, so they compare only between sites with like neighbours, and to about 0.03 electron. A positive imbalance makes Vzz more positive, but uneven p orbitals, which aren't counted, often outweigh it.", "The gradient at Au1, Au2 and Au3 is less sure than the known error says. Those of linear gold(I) were 11 to 38% too small, and those of square-planar gold(III) up to 1.9 mm/s off, most of all where the measured one is near zero.", "At Cu, Zn1 and Zn2, a coarser mesh of k-points may change the gradient by up to a quarter, or by 0.04 × 10²¹ V/m² where it is small."]}, "run_times": {"this_property": ["r²SCAN single point with electric field gradients (10 atoms, 2,592 k-points): 67 s on 4 vCPUs (Intel Xeon).", "r²SCAN single point with electric field gradients on a coarser k-mesh as a check (10 atoms, 1,176 k-points): 22 s on 4 vCPUs (Intel Xeon).", "r²SCAN single point (10 atoms, 576 k-points): 32 s on 4 vCPUs (AMD EPYC).", "Together these used 8.1 vCPU-minutes."]}}